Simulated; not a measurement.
{"formula": "Sc6MgZr3", "space_group": "P2_1/m", "property": "magnetic ground state among collinear orders", "method": {"name": "r²SCAN", "program": "dft", "known_error": "On metals with no moment on V to Ni or in an f shell in our tests, it told rightly whether a magnet has a net moment or is an antiferromagnet in 4 of 7, gave moments to 7 of 18 that have no magnetic order, and made weak magnets' moments several times too large. Its competing phases and elements may have used any of our builds. Put on one zero, their energies agreed within 0.13 meV per atom in nine of ten, but about one magnetic run in fifty ended in another state."}, "notes": ["The moments are spins alone, and a site's is that within a sphere whose radius is about 0.4 of its atom's shortest bond.", "A label such as Sc2 counts that element's sites, in the structure's order."], "caution": "Some of these results are doubtful; see the notes after them.", "structure": {"cell": {"a": 10.28, "b": 3.202, "c": 15.405, "beta": 108.3}, "sites": [["Sc", "2e", 0.0371, 0.25, 0.0991], ["Sc", "2e", 0.1459, 0.25, 0.7987], ["Sc", "2e", 0.4277, 0.25, 0.3913], ["Sc", "2e", 0.5583, 0.25, 0.1004], ["Sc", "2e", 0.6677, 0.25, 0.8175], ["Sc", "2e", 0.7508, 0.25, 0.5006], ["Mg", "2e", 0.3498, 0.25, 0.6914], ["Zr", "2e", 0.2533, 0.25, 0.996], ["Zr", "2e", 0.8539, 0.25, 0.6996], ["Zr", "2e", 0.9723, 0.25, 0.4012]], "relaxed_in": "r²SCAN", "starting_structure": "a calculated one from the Alexandria database"}, "values": {"magnetic_order": "ferromagnetic", "kind_of_order_is_decided_in_this_method": false, "net_moment_μB_per_formula_unit": 0.36, "magnetisation_T": 0.017, "site_moments_μB": {"Sc2": -0.04, "Sc3": 0.09, "Sc4": 0.08, "Mg": 0.04, "Zr1": 0.04}, "spin_polarisation_at_fermi_level_percent": -16, "list_of_orders": [{"order": "parallel spins", "energy_meV_per_magnetic_atom": 0}, {"order": "no moments", "energy_meV_per_magnetic_atom": 1.3}]}, "ground_state": {"method": "r²SCAN", "program": "dft", "energy_above_hull_meV_per_atom": 46}, "notes_on_the_results": {"notes": ["By their coarse meshes of k-points, the list's energies can be several meV off.", "The polarisation is averaged over about 0.1 eV, and is negative since it favours the minority spin.", "The magnetic order is undecided, since the lowest states are too close to rank with confidence. One of them has no moments, and the values are for another. DFT often gives a metal weak moments that the real one lacks, so this one's may not be real.", "This is the lowest state found from 11 collinear starts. The list's distances and energies, per magnetic atom, are from rougher runs with fewer k-points, on the structure relaxed from parallel spins. With the full k-points, and relaxed only where that promised a gain, the best other state lies 1.6 meV per magnetic atom higher. The atoms that count as magnetic here are 1/3 of the Sc."]}}